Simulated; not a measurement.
{"material": "amorphous Al₅₀Y₃₈Zr₁₂ oxide", "nominal_atomic_percent": {"Al": 19.53, "O": 60.94, "Y": 14.84, "Zr": 4.69}, "how_its_cells_were_made": "The learned potential PET-MAD-S 1.6 cooled 6 melts of about 99 atoms (starting temperature 3500 to 4100 K) at 77 to 90 K/ps, with its pressure corrected to DFT's, to 45% of their starting temperature, and then to 300 K in a few ps. VASP, in r²SCAN+rVV10 without spin, then relaxed each glass's atoms and volume at 0 K. Springs kept the hot anions from pairing. So fast a quench leaves more disorder than a real glass has, and the composition may really crystallise or unmix.", "cell": "Number 2 of 6. One cell's values scatter about the glass's.", "atoms_in_the_cell": {"Al": 20, "O": 61, "Y": 14, "Zr": 5}, "structure": {"method": "A learned potential's quench, last relaxed in r²SCAN+rVV10 by our DFT code.", "cubic_cell_side_angstrom": 10.886, "positions_angstrom": {"Al": [[5.86, 6.82, 2.54], [2.23, 2.94, 5.34], [2.65, 0.5, 10.77], [1.42, 4.44, 8.86], [3.17, 9.11, 2.36], [1.09, 10.41, 7.46], [8.16, 0.97, 4.45], [4.0, 4.95, 4.13], [4.13, 7.2, 6.54], [7.87, 4.0, 6.07], [8.08, 9.75, 9.79], [8.17, 6.64, 0.59], [10.33, 1.97, 6.33], [3.18, 0.34, 4.89], [0.86, 5.04, 3.61], [7.75, 1.54, 0.37], [5.04, 2.79, 10.48], [10.47, 8.71, 9.83], [5.54, 2.26, 4.75], [5.58, 3.78, 2.0]], "O": [[1.33, 1.33, 0.66], [10.72, 3.69, 3.25], [4.92, 0.6, 4.65], [4.46, 8.88, 6.19], [4.27, 5.92, 2.69], [0.13, 5.45, 8.08], [1.33, 5.48, 1.92], [9.85, 8.18, 2.94], [6.31, 2.5, 0.87], [8.34, 2.18, 9.67], [10.5, 0.63, 7.54], [0.79, 7.71, 10.67], [8.94, 2.92, 7.03], [0.3, 6.45, 4.5], [5.16, 6.73, 7.92], [3.96, 1.49, 10.13], [9.1, 8.63, 8.68], [2.51, 7.05, 7.16], [7.67, 0.7, 6.11], [4.35, 4.02, 0.69], [5.22, 0.78, 7.66], [6.68, 7.32, 4.01], [3.32, 10.14, 0.93], [0.87, 8.99, 8.55], [9.86, 1.41, 4.72], [0.29, 9.39, 6.11], [2.16, 1.62, 4.18], [7.29, 10.67, 0.34], [3.83, 2.71, 6.08], [8.48, 4.68, 4.65], [2.78, 9.85, 3.91], [2.3, 5.53, 9.95], [2.33, 4.44, 4.38], [0.9, 2.9, 6.42], [6.74, 7.48, 1.15], [9.28, 5.79, 1.75], [2.93, 3.59, 8.34], [0.21, 3.43, 9.64], [8.16, 5.9, 9.91], [7.15, 2.23, 3.79], [10.85, 10.54, 2.67], [9.11, 7.44, 6.28], [4.87, 8.59, 2.57], [9.78, 10.32, 10.41], [6.95, 8.87, 6.6], [7.88, 10.26, 3.75], [1.86, 0.54, 9.05], [7.55, 10.78, 8.46], [4.82, 3.46, 3.59], [9.27, 8.07, 0.37], [9.1, 1.75, 1.48], [6.63, 8.69, 9.46], [1.77, 8.05, 2.33], [2.52, 0.26, 6.59], [7.46, 5.02, 7.41], [4.07, 9.4, 9.21], [6.35, 3.08, 6.17], [3.87, 7.33, 0.26], [6.73, 5.05, 2.19], [4.49, 5.76, 5.56], [5.76, 3.06, 8.92]], "Y": [[0.37, 7.07, 6.69], [0.5, 1.68, 2.68], [5.93, 9.34, 4.51], [8.75, 6.79, 4.27], [5.3, 9.04, 0.3], [8.61, 3.75, 2.68], [7.47, 7.1, 8.01], [9.01, 9.94, 1.85], [2.62, 7.73, 9.29], [10.74, 1.35, 9.9], [8.96, 9.78, 6.74], [9.22, 4.33, 8.9], [0.7, 9.09, 4.0], [5.0, 4.52, 7.43]], "Zr": [[3.37, 1.63, 7.99], [0.06, 7.12, 1.53], [5.52, 9.66, 7.86], [7.14, 1.73, 7.84], [3.09, 5.67, 0.88]]}}, "density": {"method": "The volume that VASP's r²SCAN+rVV10 gave after the learned potential's quench.", "known_error": "It was 4% from the measured density (root mean square) in 45 oxide glasses and dense films.", "g_per_cm3": 4.14}, "thermal_conductivity": {"method": "Calculated by the harmonic theory of Allen and Feldman, in r²SCAN+rVV10 without spin, by our plane-wave PAW DFT code. That relaxed the cell's atoms again at its volume, to 0.003 eV/Å, and found its force constants by perturbation theory, at 500 eV and Γ. They were interpolated to 4×4×4 wavevectors, with the long-ranged forces of the Born charges. A mode's diffusivity sums its couplings to the others by the heat flux, and we gave that sum's delta function a Gaussian's standard deviation of 1.2 meV, which is four spacings of the lower half of the modes. The modes have Bose–Einstein statistics, and the structure is frozen at every temperature. Anharmonicity, the long free paths of sound waves, any electrons' heat and a film's interfaces are left out.", "known_error": "It usually reads low, and it failed its check on films. For about 55 bulk oxide glasses at room temperature, it gave a median 0.8 of the measured value, and 0.65 to 1.1 for eight in ten. About a quarter of those were measured as diffusivities, which we multiplied by our own heat capacities. For 19 oxide and nitride films the median was 0.8 too, but that range was 0.5 to 1.6, and it predicted the changes between one laboratory's films no better than assuming none. In–Zn and In–Ga–Zn oxides read 0.45 to 0.75, and no oxide of Hf or Zr could be checked. Other temperatures are nearly unchecked, and the cold values can be much lower still, as Si₃N₄'s was at 100 K.", "at_300_k_w_per_m_k": 0.988, "along_x_y_and_z_at_300_k_w_per_m_k": [0.994, 0.975, 0.994], "by_temperature_w_per_m_k": {"100 K": 0.457, "150 K": 0.66, "200 K": 0.806, "250 K": 0.912, "300 K": 0.988, "400 K": 1.08, "500 K": 1.14, "600 K": 1.17}}, "dielectric_response": {"method": "Perturbation theory in r²SCAN+rVV10 by our DFT code, on a shifted 2×2×2 mesh, with the ions' part from the harmonic modes at Γ. One soft mode can dominate that part in a cell.", "known_error": "These weren't themselves checked against measurements. In 356 oxide cells both constants were a median 2% above those of a method in VASP, whose static constant erred by about 25% against measured oxides. That one was 1.6 to 1.8 times too high for five of nine films with much La or Zr, and only 0.4 to 0.6 of the four highest measured constants, those of Nb₂O₅, SrTa₂O₆, LaLuO₃ and a bismuth borate.", "electronic_dielectric_constant": 3.35, "static_dielectric_constant": 11.5, "mean_born_charges_e": {"Al": 2.77, "O": -2.12, "Y": 3.64, "Zr": 4.56}}, "run_times": ["r²SCAN+rVV10 relaxation, perturbation theory with a field and Allen–Feldman sums in our DFT code (100 atoms): 393 s on 16 vCPUs (AMD EPYC)."]}